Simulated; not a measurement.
{"step": "Ta(CH3CH(CH2)CH3)Br4* → Ta(CH3C(CH2)CH3)Br4* + H*", "abbreviations": {"CH3CH(CH2)CH3": "isobutyl, C4H9"}, "face": "Al₃Ta(110)", "about": "Part of a network of reactions for the thermal atomic layer deposition of Al3Ta on itself. The slab was cut from the crystal at rev-vdW-DF2's lattice (a = 3.846, c = 8.550 Å), and is 8.1 Å thick, with its lowest 57% of atoms held and Al outermost. In rev-vdW-DF2 it had the lowest surface energy of 23 endings of 9 low-index faces that aren't polar, each in its smallest cell, at chemical potentials midway between those of the film's equilibria with its two neighbouring solids. In rev-vdW-DF2's tests of this slab with Cl, CO and an adatom, a finer k-mesh than the energies' moved an energy of adsorption by up to 0.01 eV (0.7%), a wider cell (where the site was the same) by 0.01 eV (0.6%), and more held layers by 0.04 eV (2.3%), where the percentages are of those energies' mean size.", "method": "Plane-wave PAW DFT in our DFT code. rev-vdW-DF2 made the structures and vibrations, from starts that learned potentials proposed, and r²SCAN+rVV10, optB88-vdW and RPBE are single points on those structures. optB88-vdW is close kin to rev-vdW-DF2, so their agreement shows little, and RPBE has no dispersion, so it binds large fragments too weakly. A star marks what is adsorbed. Each fragment is alone in its cell on a clean face, where a film that grows is crowded and rough. Energies are electronic, with no zero-point energy unless they say so. The slab is Al66Ta18, with its lowest 48 atoms held, in a cell of 1.40 nm² by 25 Å, with a dipole correction. Its k-mesh is 2×2 shifted for structures and 3×3 for energies, which are extrapolated from a Gaussian smearing of 0.2 eV. Each energy had a search for lower electronic states. rev-vdW-DF2's also tested for a magnet, and the other methods have spin only where it found one. Wavenumbers are with the slab held still, so by the reduced mass the stretch of a bond to one of its atoms is too low, by up to about half where that atom is much the lighter. Reactants and products are each at their lowest found, and apart, from runs that aren't among those timed here. Atoms count as bonded within 1.22 times the sum of their covalent radii plus 0.1 Å, and hollows of different stacking aren't told apart.", "search": "The learned potential PET-MAD began 18 scans and 40 guesses with the bonds half made, and refined the lowest, which it also tried at 24 other places. Another learned potential climbed from 32 copies of the lowest tops. DFT tried 4 of the lowest paths, and a lower one may exist. Moves between sites and conformers are taken to be faster than the step. One calculator jumped between all these structures, which is the likely cause of any warning on its trajectory's energy.", "known_errors": ["Against 15 barriers of small molecules on Ru, Rh, Ir and NiAl, derived from measurements (three are those of functionals that match molecular beams, one of them RPBE), the mean absolute error was 0.41 eV (46% of the mean size) in rev-vdW-DF2, 0.50 (55%) in r²SCAN+rVV10, 0.35 (39%) in optB88-vdW and 0.16 (18%) in RPBE. On average rev-vdW-DF2 put the 7 from the gas 0.56 eV (77%) too low, the 5 splittings on the surface 0.29 eV (31%) too low and the 3 recombinations 0.28 eV (22%) too high. In rev-vdW-DF2, 29 differences between them of over 0.2 eV (0.87 on average) were 58% off, and 86% had the right sign. So rev-vdW-DF2 missed our pass mark (0.2 eV and 25%, with differences under 50% off and 85% right in sign). RPBE met it. Trends between faces are barely tested. No measured case had a halogen, a precursor or a large ligand, or was on Mo or a silicide.", "In all 26 whole reactions that were checked against tabulated enthalpies (of metal halides, carbonyls and RuO₄), all four methods put the way from the gaseous precursor to the film too far uphill, by a mean 1.6 to 1.9 eV a molecule (47% to 57% of the mean size). Their spread doesn't show this error, and how it's shared among the steps is unknown.", "A random 162 steps were searched again on PET-MAD alone, about three times as hard and from another seed. In rev-vdW-DF2 its top was over 0.1 eV lower (about 14% of a typical barrier) in 24, and that much higher in 11. Only 10 of the lower ones were converged saddles that lead to the products, and those were at most 0.5 eV lower.", "As a test of the program alone, VASP made r²SCAN+rVV10 single points on the same structures for 1099 steps of smaller fragments without spin. Its barriers differed from our DFT code's by a mean 0.004 eV (0.6% of their mean size), and by at most 0.03."], "outcome": "The top is a saddle that was converged on DFT's forces, with a negative curvature along its mode. DFT relaxations from its two sides gave the structures before and after it. Those could stop at 0.05 eV/Å, so either may be a shelf and no true minimum.", "top_above_the_reactants_eV": {"rev-vdW-DF2": 1.43, "r²SCAN+rVV10": 1.82, "optB88-vdW": 1.51, "RPBE": 1.96, "range": "0.53 eV, 32% of their mean size (0.39 eV without RPBE)"}, "reaction_energy_eV": {"rev-vdW-DF2": 0.54, "r²SCAN+rVV10": 0.66, "optB88-vdW": 0.51, "RPBE": 0.96, "range": "0.45 eV, 67% of their mean size (0.15 eV without RPBE)", "signs": "agree"}, "rates": {"about": "By transition-state theory, at kT/h over the highest in free energy of the top and the two sides, with no tunnelling, diffusion or count of equivalent paths. Where two fragments meet, a constant is per site, and is to be multiplied by both coverages. The adsorbate's atoms vibrate harmonically on a rigid slab, with imaginary modes and those under 50 cm⁻¹ raised to that, which understates the entropy of what is loosely bound.", "°C": [200, 300, 400], "forward": {"rev-vdW-DF2_zero_point_change_to_the_top_eV": -0.29, "rev-vdW-DF2_prefactor_over_the_top_at_300_°C_per_s": "3.3e+13", "log10_rate_constant_per_s": {"rev-vdW-DF2": [1.3, 3.6, 5.1], "r²SCAN+rVV10": [-2.9, 0.1, 2.2], "optB88-vdW": [0.4, 2.8, 4.5], "RPBE": [-4.4, -1.2, 1.1], "range": [5.7, 4.8, 4.0], "range_without_RPBE": [4.2, 3.5, 2.9]}}, "backward": {"rev-vdW-DF2_zero_point_change_to_the_top_eV": -0.07, "rev-vdW-DF2_prefactor_over_the_top_at_300_°C_per_s": "8.1e+13", "log10_rate_constant_per_s": {"rev-vdW-DF2": [5.1, 6.7, 7.8], "r²SCAN+rVV10": [2.1, 4.2, 5.7], "optB88-vdW": [3.9, 5.7, 7.0], "RPBE": [3.9, 5.7, 7.0], "range": [3.0, 2.5, 2.1], "range_without_RPBE": [3.0, 2.5, 2.1]}}}, "in_rev-vdW-DF2": {"apart": {"Ta(CH3CH(CH2)CH3)Br4*": "Ta to 4 Al and 1 Ta; Br to 1 Al (×4)", "Ta(CH3C(CH2)CH3)Br4*": "Ta to 4 Al and 1 Ta; Br to 1 Al (×3); C to 1 Al (×2)", "H*": "H to 2 Al"}, "along_the_path": {"before": {"eV_against_the_top_on_the_structures_mesh": -1.39, "parting_C9–H10_Å": 1.11, "bonded": "Ta to 4 Al and 1 Ta; Br to 1 Al (×2); Br to 2 Al; C to 1 Al"}, "top": {"eV_against_the_top_on_the_structures_mesh": 0.0, "parting_C9–H10_Å": 2.02, "bonded": "Ta to 4 Al and 1 Ta; Br to 2 Al; Br to 1 Al (×2); C to 1 Al; H to 1 Ta"}, "after": {"eV_against_the_top_on_the_structures_mesh": -0.01, "parting_C9–H10_Å": 2.26, "bonded": "Ta to 4 Al and 1 Ta; Br to 2 Al (×2); Br to 1 Al; C to 1 Al; H to 1 Ta"}}, "at_the_top": {"bonds_to_the_slab_Å": {"Ta1–Al(s)": [2.73, 2.94, 3.17, 3.42], "Ta1–Ta(s)": [2.92], "Br2–Al(s)": [2.48, 2.98], "Br3–Al(s)": [2.61], "Br4–Al(s)": [2.55], "C6–Al(s)": [2.19], "H10–Ta(s)": [1.9]}, "own_bonds_Å": {"Ta1–Br2": 2.81, "Ta1–Br3": 2.8, "Ta1–Br4": 2.69, "Ta1–Br5": 2.75, "Ta1–C6": 2.6, "Ta1–H7": 2.2, "C6–C9": 1.44, "C9–C11": 1.48, "C9–C15": 1.49}, "bader_charge_e": -2.48, "bader_charges_e": {"Ta1": 1.01, "Br2": -0.7, "Br3": -0.68, "Br4": -0.67, "Br5": -0.56, "C6": -0.6, "C9": -0.01, "C11": -0.0, "C15": 0.02}, "work_function_eV": {"clean": 4.01, "with_it": 4.6}, "d_band_centre_of_the_bonded_atoms_when_clean_eV": 0.47, "largest_move_of_a_slab_atom_Å": 0.18, "wavenumbers_cm-1": "130i 26 40 43 47 58 71 78 83 89 99 110 112 126 131 141 150 156 161 167 174 199 224 371 391 443 504 586 671 776 881 916 954 983 1078 1089 1218 1266 1302 1334 1337 1360 1368 1406 1412 1427 2586 2699 2875 2913 2920 2956 2988 3005", "structure_Å": "Ta1 0.00 0.00 1.65; Br2 1.06 -2.50 2.35; Br3 -2.48 -1.15 2.24; Br4 2.38 0.98 2.41; Br5 -0.17 -0.14 4.39; C6 -0.53 2.47 2.28; H7 -0.49 1.63 3.04; H8 0.42 3.01 2.32; C9 -1.65 3.31 2.59; H10 -2.08 3.81 0.68; C11 -2.96 2.70 2.90; H12 -3.23 1.91 2.15; H13 -3.78 3.43 2.96; H14 -2.92 2.12 3.84; C15 -1.42 4.73 2.98; H16 -2.26 5.39 2.68; H17 -0.48 5.13 2.56; H18 -1.33 4.81 4.08; Ta(s) 0.59 -0.15 -1.21; Al(s) -0.83 2.11 0.13; Al(s) 2.02 -2.27 0.08; Al(s) 1.98 1.92 0.08; Al(s) -0.76 -2.31 0.01; Al(s) -3.51 -2.21 0.09; Ta(s) -2.14 4.13 -1.19"}}, "run_times": ["a search for a fragment's poses with the learned potential PET-MAD (102 atoms): 867 s on 16 vCPUs (AMD EPYC).", "a search for a step's saddles with the learned potential PET-MAD (102 atoms): 1,936 s on 16 vCPUs (Intel Xeon).", "rev-vdW-DF2 search for a saddle and its ends in our DFT code, with the learned potential PET-MAD choosing the steps, 2 runs (102 atoms): 837 to 7,390 s each on 16 vCPUs (AMD EPYC).", "rev-vdW-DF2 relaxation of a slab in our DFT code (84 atoms): 35 s on 16 vCPUs (AMD EPYC).", "rev-vdW-DF2 single point on a slab in our DFT code, with a search for lower electronic states, 2 runs (84 atoms): 18 to 240 s each on 16 vCPUs (AMD EPYC).", "r²SCAN+rVV10 single point on a slab in our DFT code, with a search for lower electronic states, 2 runs (84 to 102 atoms): 126 to 137 s each on 16 vCPUs (AMD EPYC).", "optB88-vdW single point on a slab in our DFT code, with a search for lower electronic states, 2 runs (84 to 102 atoms): 29 to 67 s each on 16 vCPUs (AMD EPYC, Intel Xeon).", "RPBE single point on a slab in our DFT code, with a search for lower electronic states, 2 runs (84 to 102 atoms): 28 to 50 s each on 16 vCPUs (AMD EPYC).", "searches for saddles and their ends with a learned potential, and not DFT (102 atoms): 28 s on one shared H100.", "rev-vdW-DF2 single point on a slab in our DFT code, with a search for lower electronic states (102 atoms): 198 s on 32 vCPUs (AMD EPYC).", "rev-vdW-DF2 force constants of an adsorbate by finite differences in our DFT code, 3 runs (102 atoms): 1,654 to 2,638 s each on 16 vCPUs (Intel Xeon)."]}